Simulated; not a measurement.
{"formula": "Li4Sn3Se8", "space_group": "R-3m", "property": "band gap", "method": {"name": "HSE06, without phonons or spin–orbit coupling, but for the values that name the coupling", "program": "dft", "known_error": "In our tests on 150 semiconductors to which it gave 1 to 4 eV, HSE06 missed the measured gap by 0.3 eV on average, and was up to about 1 eV too narrow in ionic ones."}, "notes": ["HSE06's band edges were sought on its k-mesh, at points where the ground state's bands lie at or near their edges, and where its own levels pointed to a narrower gap. So a place that symmetry doesn't fix is usually taken from those bands, and is only rough.", "The change that spin–orbit coupling makes to the gap is from HSE06 made self-consistent with it.", "Coordinates of k are in the reciprocal axes of the conventional cell."], "structure": {"cell": {"a": 7.771, "c": 20.272}, "sites": [["Li", "3a", 0, 0, 0], ["Li", "3b", 0, 0, 0.5], ["Li", "6c", 0, 0, 0.3683], ["Sn", "9d", 0.5, 0, 0.5], ["Se", "6c", 0, 0, 0.2432], ["Se", "18h", 0.1602, 0.8398, 0.0897]], "relaxed_in": "r²SCAN", "starting_structure": "a calculated one from the Alexandria database"}, "values": {"band_gap_eV": 1.1, "gap_type": "indirect", "valence_top_at": "near k = (0.4, 0, 1)", "conduction_bottom_at": "Γ", "least_direct_gap_eV": 1.2, "least_direct_gap_at": "Γ", "band_gap_with_spin_orbit_eV": 1.07, "least_direct_gap_with_spin_orbit_eV": 1.11}, "ground_state": {"method": "r²SCAN", "program": "dft", "energy_above_hull_meV_per_atom": 36, "band_gap_eV": 0.64, "band_gap_with_spin_orbit_eV": 0.62, "magnetic_order": "none"}, "run_times": {"this_property": ["HSE06 single point with band energies, 2 runs (15 atoms, 50 k-points): 30 s (bands at 3 k-points) and 36 s (bands at 1 k-point) on 16 vCPUs.", "HSE06 single point with band energies (15 atoms, 16 k-points, bands at 2 k-points): 27 s on 16 vCPUs (Intel Xeon).", "HSE06+SOC single point with band energies (15 atoms, 16 k-points, bands at 2 k-points): 2.2 min on 32 vCPUs (Intel Xeon).", "Together these used 95 vCPU-minutes."]}}